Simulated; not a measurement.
{"formula": "C16H10Fe4O12S4", "space_group": "P-1", "property": "magnetic ground state among collinear orders", "method": {"name": "r²SCAN+rVV10", "program": "dft", "known_error": "On insulators without a U in our tests, it told rightly whether a magnet has a net moment or is an antiferromagnet in 124 of 135, missed measured ordered moments by 0.4 μB on average, and gave an order to 9 of 22 that really have none. Its competing phases and elements may have used any of our builds. Put on one zero, their energies agreed within 0.13 meV per atom in nine of ten, but about one magnetic run in fifty ended in another state."}, "notes": ["In a crystal of molecules, the gap in r²SCAN+rVV10 was typically 35 to 45% narrower than by G₀W₀ in our tests."], "structure": {"cell": {"a": 8.161, "b": 9.12, "c": 9.671, "alpha": 85.23, "beta": 70.76, "gamma": 65.58}, "sites": [["Fe", "2i", 0.1581, 0.2667, 0.1316], ["Fe", "2i", 0.1843, 0.9959, 0.2251], ["H", "2i", 0.14, 0.4084, 0.5792], ["H", "2i", 0.2459, 0.4614, 0.403], ["H", "2i", 0.3405, 0.1152, 0.5043], ["H", "2i", 0.3841, 0.3708, 0.5183], ["H", "2i", 0.4531, 0.1649, 0.3284], ["C", "2i", 0.0592, 0.9631, 0.6938], ["C", "2i", 0.0925, 0.6265, 0.8134], ["C", "2i", 0.1679, 0.2453, 0.9491], ["C", "2i", 0.1955, 0.9019, 0.0684], ["C", "2i", 0.2312, 0.4265, 0.1189], ["C", "2i", 0.2872, 0.8214, 0.315], ["C", "2i", 0.2692, 0.3713, 0.4841], ["C", "2i", 0.3225, 0.2044, 0.4218], ["O", "2i", 0.1696, 0.2319, 0.8316], ["O", "2i", 0.2187, 0.9318, 0.643], ["O", "2i", 0.1993, 0.8446, 0.9657], ["O", "2i", 0.2546, 0.5594, 0.7785], ["O", "2i", 0.2779, 0.53, 0.1128], ["O", "2i", 0.3524, 0.707, 0.3716], ["S", "2i", 0.1243, 0.2081, 0.3696], ["S", "2i", 0.4345, 0.0527, 0.1086]], "relaxed_in": "r²SCAN+rVV10", "starting_structure": "a measured one from the Crystallography Open Database"}, "values": {"magnetic_order": "none", "kind_of_order_is_decided_in_this_method": true, "net_moment_μB_per_formula_unit": 0.0}, "ground_state": {"method": "r²SCAN+rVV10", "program": "dft", "energy_above_hull_meV_per_atom": 272}, "notes_on_the_results": {"notes": ["Its volume ends 9% smaller than in the measured structure from which it began. The calculation leaves out thermal and zero-point expansion.", "No moments survive from a start with parallel spins."]}}